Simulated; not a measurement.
{"formula": "Rh5CuIn4", "space_group": "P4/mmm", "property": "optical response and colour of a metal", "method": {"name": "r²SCAN", "program": "dft", "known_error": "In our tests on 21 metals, its reflectance near 633 nm missed the measured one by 4 percentage points in the median, but by 19 to 28 in copper, TiN and AuAl₂, and in an earlier test by 38 in VN."}, "notes": ["The spectrum is that of independent particles, without local fields or spin–orbit coupling. The free electrons' damping isn't calculated, but taken as 0.1 eV. The transitions between bands are smeared by 0.1 eV, and their lifetimes, which would smooth peaks and dips, are left out.", "A reflectance is a flat surface's at normal incidence, and the colour is that of its mirror reflection in daylight. They and ε are means over polarisations. The film is free-standing and has that mean ε, and the sunlight is AM1.5G. The sphere is far smaller than the wavelength, and a value for a range is a mean over photon energy.", "The lowest plasmon is taken as the first energy at which ε₁ rises through zero with an ε₂ under 2, or under 5 if that zero is sharp. The strongest peak of energy loss can lie far higher. Over 8 eV ε₁ often grazes zero, so the plasmon can be many eV wide, and another zero could have counted. Its energy hasn't been tested against measurement."], "caution": "The crystal's structure or ground state is in some doubt; see the notes after the results.", "structure": {"cell": {"a": 3.178, "c": 15.543}, "sites": [["Rh", "1a", 0, 0, 0], ["Rh", "2g", 0, 0, 0.2061], ["Rh", "2g", 0, 0, 0.4117], ["Cu", "1d", 0.5, 0.5, 0.5], ["In", "2h", 0.5, 0.5, 0.1044], ["In", "2h", 0.5, 0.5, 0.3145]], "relaxed_in": "r²SCAN", "starting_structure": "a guess, made by putting other elements into a known structure and scaling its cell"}, "values": {"unscreened_plasma_energy_of_free_electrons_eV": 3.82, "least_unscreened_plasma_energy_over_polarisations_eV": 3.04, "polarisation_of_plasmon_and_onset": "across c", "lowest_plasmon_eV": 12.66, "interband_onset_eV": null, "reflectance_percent": {"450 nm": 50, "550 nm": 51, "633 nm": 54, "650 nm": 54}, "permittivity_at_633_nm": {"ε1": -1.7, "ε2": 18}, "interband_ε2": {"0.5 eV": 45, "0.75 eV": 45, "1 eV": 31, "1.25 eV": 26, "1.5 eV": 21, "2 eV": 17, "3 eV": 11, "5 eV": 7.9}, "plasmonic_quality_−ε1/ε2_at_633_nm": 0.1, "colour_CIELAB": {"L*": 77, "a*": 1, "b*": 1, "C*": 2}, "sunlight_absorbed_by_an_opaque_piece_percent": 43, "daylight_through_a_10_nm_film_percent": 27, "width_of_hyperbolic_range_eV": 0.0, "absorption_of_a_small_sphere_in_water_um2_per_um3": {"400 to 700 nm": 19, "700 to 1350 nm": 5.9}, "mean_interband_ε2_from_800_to_2500_nm": 33}, "ground_state": {"method": "r²SCAN", "program": "dft", "energy_above_hull_meV_per_atom": 24, "magnetic_order": "none"}, "notes_on_the_results": {"notes": ["The free electrons' plasma energy is 3.82 eV (4.2 across c and 3.0 along c). The plasmon is given for light polarised across c, where the crystal conducts best. That polarisation's ε₁ first rises through zero at 3.82 eV, but with an ε₂ of 5.9 that is too damped to count as a plasmon. The lowest zero that is sharp, or has little loss, is the plasmon at 12.66 eV.", "Up to 8 eV, the mean ε₂ of the transitions between bands has local peaks of 9.0 at 5.2 eV and 9.2 at 6.9 eV. For light polarised across c, the ε₂ of the transitions between bands is already over 1 at 0.3 eV, the lowest energy that is looked at, so no onset is given. A clear window, in which it stays under 1 just above the plasmon, is looked for only where the plasmon lies under 5 eV.", "Between 0.5 and 5 eV, a small sphere of it in water absorbs with its most prominent peak at 3.88 eV, where its cross-section for each volume is 50 μm² per μm³ and ε is 0.32 + 5.7i for the polarisation that absorbs most. The sphere's plasmon needs ε₁ near −3.5 and a small ε₂.", "From 3.82 eV to 4.00 eV, ε₁ is negative for one polarisation and positive for another, and that is the widest of several such stretches. But to count as hyperbolic it has to be larger in size than ε₂ in both, and no such range is 0.05 eV wide. Within that stretch it comes nearest at 3.88 eV, where ε is 0.32 + 5.7i across c and −0.35 + 6.9i along c.", "The remaining notes are on the crystal's structure and ground state.", "The crystal's relaxation moved far from the starting structure."]}, "run_times": {"this_property": ["r²SCAN single point with independent-particle optics (10 atoms, 392 k-points, 153 bands, k·p interpolation between the k-points): 4.2 min on 4 vCPUs (Intel Xeon)."]}}